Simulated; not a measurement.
{"material": "amorphous SiO₂/largely crystalline HfO₂ with an oxide layer of 50% Tb and 50% W", "family": "dipole layers between amorphous silica and largely crystalline hafnia", "design": {"dopant": "W", "codopant": "Tb", "share": 50}, "added_cations_1e14_per_cm2": {"Tb": 3.63, "W": 3.63}, "method": "Learned potentials made this structure. NEP89 quenched the two films, and PET-MAD relaxed them, and then, with every mass set to 25 u, melted the middle of the stack at 5000 K, held it at 3200 K for 4.5 ps, cooled it to 1400 K in 9 ps and then to 100 K, and relaxed it. r²SCAN in our DFT code at 500 eV (PAW, Γ point, dipole correction) then relaxed it for up to 12 steps, towards 0.12 eV/Å. Atoms tagged 0 stayed where the potentials put them, and those tagged 2 moved as one body. The undoped stacks' and crystalline oxides' values were calculated beforehand in our DFT code, with the same PAW files. A threshold shift is the vacuum step of a blank, which is the same stack with a layer of HfO₂, less this stack's. The learned potential is poor for open 4f shells, so it melted Y in place of Tb, and only the DFT relaxation tells the two apart. There Tb is trivalent, with its 4f electrons held in the core, so their levels are left out of the gap.", "check_against_measurements": "This method missed its check: for six elements, differences between mean shifts were 0.32 V off, where 0.25 was allowed and predicting no change gives 0.44. That supports a large change's direction, and not its size. The other quantities are unchecked. No measured shift was compared for Tb. No measured shift was compared for W.", "limits": "There is no silicon channel, gate metal or fixed charge, and the layer was put at the interface by hand. The potentials have no explicit long-range electrostatics. PET-MAD's energies favour large dipoles more than r²SCAN's do, so it probably exaggerates differences between layers. The slab's free faces can set its gap. The melt's height is fixed by an assumed volume for each oxide, which the added thickness mostly repeats.", "note": "This is one small glass. Its step scatters from glass to glass by 0.6 to 1.2 V, depending on the layer, so only the mean of many is a prediction. A state's shares are as our DFT code divides it among the atoms, and another division would give other shares.", "caution": "Some of these results are doubtful; see the notes after them.", "zero_of_the_shifts": "The blank only adds HfO₂ to HfO₂, which should shift nothing, yet its vacuum step lies 0.26 ± 0.05 V from that of the stack with no layer, for an unknown cause. So the zero of these shifts is unsure by about that much, and those from the blank were mostly more negative than the measured ones. This layer's mean shift is negative from the blank and positive from the stack with no layer, so the calculation doesn't show which way it moves a threshold.", "threshold_shift_of_all_cells_V": {"mean": -0.208, "standard_error": 0.063, "cells": 125, "mean_from_the_stack_with_no_layer": 0.048}, "r2SCAN": {"vacuum_step_hafnia_less_silica_eV": -2.146, "slab_gap_eV": 2.9, "highest_filled_state_shares": {"O": 0.95, "Si": 0.03, "Hf": 0.0, "W": 0.01, "Tb": 0.01}, "lowest_empty_state_shares": {"O": 0.41, "Si": 0.0, "Hf": 0.04, "W": 0.53, "Tb": 0.01}, "threshold_shift_V": 0.724, "largest_force_left_eV_per_angstrom": 0.114, "dopants": {"Tb": {"effective_coordination_number": 6.18, "oxygen_bond_angstrom": 2.309, "share_of_its_oxygens_on_Si": 0.15, "share_of_its_oxygens_on_Hf": 0.6}, "W": {"effective_coordination_number": 4.23, "oxygen_bond_angstrom": 1.806, "share_of_its_oxygens_on_Si": 0.24, "share_of_its_oxygens_on_Hf": 0.24}}, "Si_O_Si_bridges": 44, "oxygens_on_one_Si": 8, "O_O_bonds": 0}, "structure_from_the_learned_potentials": {"cell_angstrom": [10.5, 10.5, 30.0], "elements": "O O Si O O O O O O Si Si O Si Si Si O O O Si O O O Si O O O Si Si O O Si O O O Si O Si O O Si O O O O O Si O Si O Si Si O O Si Si Si O O O O O Si O O O O Si Si O O O O Hf Hf O Hf O O Hf O Hf O O Hf Hf O Hf O Hf O O O O O O Hf O O O O O Hf O Hf O O Hf Hf O O Hf O O O O O O O O O Hf O O O O Hf O O Hf Hf Hf O O Hf O Hf Hf O O O O O Hf O O W O O W Tb O O O O O O O O Tb W O Tb W O O O O Tb O O", "tags": "10000100011111010100010000011110100100011101110110011100100100010010101011121212111122212122221111112211112121212221212212112212111122222222112211111111111111111111111111", "positions_angstrom": [[6.288, 7.545, 12.362], [2.27, 1.735, 8.416], [4.449, 5.534, 6.218], [8.019, 7.15, 5.226], [8.524, 3.012, 6.45], [0.126, 4.742, 10.573], [5.318, 6.712, 5.477], [0.569, 9.319, 8.666], [6.514, 10.289, 7.716], [2.851, 0.767, 9.64], [10.347, 8.329, 11.544], [5.907, 8.558, 9.832], [0.237, 0.884, 11.392], [5.08, 1.135, 11.963], [6.81, 8.898, 8.533], [8.086, 3.932, 10.862], [5.598, 1.404, 5.853], [8.324, 9.064, 9.141], [6.651, 0.181, 6.118], [6.735, 7.722, 7.423], [9.37, 0.597, 7.869], [6.155, 2.344, 11.774], [8.494, 4.187, 7.563], [1.124, 5.967, 8.341], [9.398, 8.479, 6.916], [2.342, 7.92, 7.194], [1.857, 1.486, 6.828], [9.545, 3.572, 10.218], [4.078, 1.223, 10.636], [3.929, 8.184, 11.529], [6.537, 3.878, 11.379], [7.057, 4.287, 8.263], [6.268, 0.663, 15.55], [2.818, 5.676, 6.124], [5.484, 4.293, 8.608], [2.858, 6.526, 13.351], [4.62, 2.615, 6.351], [8.17, 0.663, 5.681], [8.886, 5.684, 7.146], [5.492, 8.597, 11.413], [1.379, 8.322, 12.175], [5.126, 6.396, 14.5], [1.88, 10.378, 6.596], [5.694, 10.132, 11.927], [9.898, 2.062, 10.665], [0.851, 6.069, 9.941], [4.791, 5.529, 7.813], [2.634, 7.322, 11.948], [9.362, 7.521, 12.473], [1.972, 9.331, 7.829], [1.638, 6.504, 6.875], [5.46, 4.338, 10.218], [1.648, 0.636, 10.684], [6.402, 6.324, 13.448], [9.27, 1.555, 6.546], [6.573, 7.714, 5.804], [10.453, 7.392, 10.189], [0.367, 1.914, 6.269], [4.869, 4.063, 5.618], [3.542, 8.03, 16.126], [4.868, 2.918, 7.952], [9.285, 6.987, 6.264], [3.149, 9.836, 8.821], [6.376, 4.908, 12.619], [9.59, 3.572, 8.591], [6.321, 9.27, 5.331], [4.802, 1.186, 15.132], [9.541, 9.507, 8.172], [3.539, 5.205, 16.394], [3.066, 2.214, 6.031], [2.248, 6.265, 10.765], [0.346, 6.641, 5.873], [6.87, 10.272, 17.282], [8.33, 1.716, 20.026], [9.964, 0.88, 21.17], [3.053, 0.679, 23.237], [6.419, 5.748, 21.077], [8.303, 9.771, 22.758], [5.023, 4.407, 20.666], [6.551, 7.366, 24.772], [7.729, 9.208, 20.851], [3.029, 8.101, 21.196], [1.841, 2.971, 15.424], [4.267, 9.417, 20.62], [10.052, 5.927, 23.248], [3.049, 4.553, 24.722], [8.306, 3.262, 24.345], [9.553, 2.568, 15.523], [4.804, 8.514, 24.342], [8.104, 10.173, 19.127], [1.304, 7.043, 22.956], [4.801, 1.798, 22.952], [4.803, 7.045, 22.954], [3.05, 9.803, 24.705], [9.59, 8.493, 20.413], [8.304, 4.935, 20.543], [6.008, 8.446, 20.527], [1.964, 2.967, 19.762], [10.341, 1.12, 18.691], [7.052, 4.286, 16.869], [10.051, 7.365, 24.771], [3.053, 5.926, 23.248], [9.614, 5.585, 16.277], [1.242, 1.149, 20.179], [9.569, 3.433, 20.025], [10.179, 5.863, 21.156], [6.552, 5.929, 23.246], [10.004, 9.563, 18.537], [10.056, 2.113, 24.765], [1.469, 6.499, 15.478], [8.303, 8.517, 24.343], [6.88, 3.309, 20.364], [8.308, 4.521, 22.766], [1.307, 1.797, 22.946], [1.298, 9.769, 22.758], [6.904, 0.577, 21.139], [6.555, 9.809, 24.714], [1.318, 6.754, 19.319], [4.808, 9.77, 22.759], [10.057, 4.555, 24.723], [1.058, 7.984, 20.859], [3.053, 2.109, 24.772], [5.532, 0.863, 18.24], [0.92, 4.637, 18.065], [4.798, 4.519, 22.766], [4.802, 3.262, 24.347], [3.124, 5.229, 20.929], [6.553, 4.556, 24.716], [0.538, 6.594, 17.288], [5.954, 2.819, 17.626], [1.247, 4.787, 20.19], [4.593, 3.787, 18.778], [8.301, 7.046, 22.954], [10.055, 0.678, 23.239], [6.553, 2.116, 24.768], [1.303, 8.513, 24.343], [6.553, 0.68, 23.24], [3.055, 7.363, 24.774], [10.052, 9.807, 24.714], [8.304, 1.797, 22.952], [8.353, 5.548, 18.746], [2.466, 0.947, 17.92], [1.305, 3.262, 24.344], [1.303, 4.518, 22.763], [3.695, 0.062, 15.699], [3.366, 6.53, 15.221], [0.565, 1.551, 12.848], [3.101, 0.575, 21.083], [9.768, 10.029, 15.098], [9.203, 3.714, 17.476], [4.519, 1.342, 13.519], [7.668, 6.373, 14.453], [1.243, 9.622, 19.712], [9.515, 7.788, 17.709], [8.935, 10.251, 16.726], [0.757, 0.527, 15.121], [3.837, 9.19, 18.566], [8.727, 0.049, 13.846], [7.598, 6.525, 16.814], [2.901, 9.862, 17.217], [0.141, 4.15, 13.611], [9.889, 6.257, 14.074], [0.438, 2.589, 14.411], [10.002, 9.932, 11.372], [10.083, 8.293, 14.983], [7.833, 2.072, 18.1], [4.555, 2.504, 16.109], [2.714, 3.288, 17.446], [1.29, 9.019, 17.168], [6.546, 8.4, 17.15]]}, "structure_after_r2SCAN": {"cell_angstrom": [10.5, 10.5, 30.0], "elements": "O O Si O O O O O O Si Si O Si Si Si O O O Si O O O Si O O O Si Si O O Si O O O Si O Si O O Si O O O O O Si O Si O Si Si O O Si Si Si O O O O O Si O O O O Si Si O O O O Hf Hf O Hf O O Hf O Hf O O Hf Hf O Hf O Hf O O O O O O Hf O O O O O Hf O Hf O O Hf Hf O O Hf O O O O O O O O O Hf O O O O Hf O O Hf Hf Hf O O Hf O Hf Hf O O O O O Hf O O W O O W Tb O O O O O O O O Tb W O Tb W O O O O Tb O O", "tags": "10000100011111010100010000011110100100011101110110011100100100010010101011121212111122212122221111112211112121212221212212112212111122222222112211111111111111111111111111", "positions_angstrom": [[6.066, 7.49, 12.305], [2.27, 1.735, 8.416], [4.449, 5.534, 6.218], [8.019, 7.15, 5.226], [8.524, 3.012, 6.45], [0.108, 4.752, 10.58], [5.318, 6.712, 5.477], [0.569, 9.319, 8.666], [6.514, 10.289, 7.716], [2.859, 0.764, 9.608], [10.237, 8.317, 11.452], [5.867, 8.55, 9.802], [0.228, 0.844, 11.292], [5.052, 1.132, 11.865], [6.81, 8.898, 8.533], [8.078, 3.924, 10.867], [5.598, 1.404, 5.853], [8.319, 9.06, 9.138], [6.651, 0.181, 6.118], [6.735, 7.722, 7.423], [9.37, 0.597, 7.869], [6.171, 2.304, 11.738], [8.494, 4.187, 7.563], [1.124, 5.967, 8.341], [9.398, 8.479, 6.916], [2.342, 7.92, 7.194], [1.857, 1.486, 6.828], [9.536, 3.574, 10.215], [4.108, 1.251, 10.526], [3.783, 8.32, 11.446], [6.52, 3.844, 11.355], [7.057, 4.287, 8.263], [6.05, 0.695, 15.326], [2.818, 5.676, 6.124], [5.484, 4.293, 8.608], [2.874, 6.519, 13.233], [4.62, 2.615, 6.351], [8.17, 0.663, 5.681], [8.886, 5.684, 7.146], [5.38, 8.612, 11.355], [1.232, 8.25, 12.18], [5.05, 6.288, 14.519], [1.88, 10.378, 6.596], [5.657, 10.126, 11.884], [9.913, 2.063, 10.621], [0.823, 6.065, 9.916], [4.791, 5.529, 7.813], [2.561, 7.366, 11.885], [9.17, 7.561, 12.328], [1.972, 9.331, 7.829], [1.638, 6.504, 6.875], [5.442, 4.323, 10.213], [1.673, 0.609, 10.664], [6.253, 6.284, 13.38], [9.27, 1.555, 6.546], [6.573, 7.714, 5.804], [10.399, 7.37, 10.121], [0.367, 1.914, 6.269], [4.869, 4.063, 5.618], [3.31, 7.998, 15.949], [4.868, 2.918, 7.952], [9.285, 6.987, 6.264], [3.149, 9.836, 8.821], [6.295, 4.851, 12.599], [9.59, 3.572, 8.591], [6.321, 9.27, 5.331], [4.56, 1.161, 14.925], [9.541, 9.507, 8.172], [3.353, 5.174, 16.344], [3.066, 2.214, 6.031], [2.222, 6.297, 10.712], [0.346, 6.641, 5.873], [6.61, 10.231, 17.024], [7.958, 1.609, 19.782], [9.589, 0.753, 20.92], [2.672, 0.522, 22.984], [6.056, 5.603, 20.835], [7.922, 9.613, 22.505], [4.662, 4.278, 20.418], [6.171, 7.208, 24.518], [7.386, 9.091, 20.576], [2.697, 7.995, 20.957], [1.613, 3.003, 15.21], [3.943, 9.296, 20.375], [9.672, 5.769, 22.995], [2.668, 4.395, 24.469], [7.925, 3.104, 24.092], [9.327, 2.426, 15.36], [4.423, 8.356, 24.089], [7.791, 10.085, 18.884], [0.923, 6.885, 22.703], [4.42, 1.64, 22.698], [4.422, 6.887, 22.7], [2.67, 9.645, 24.452], [9.253, 8.383, 20.186], [7.952, 4.808, 20.289], [5.676, 8.3, 20.297], [1.633, 2.866, 19.564], [10.06, 1.018, 18.442], [6.799, 4.187, 16.614], [9.67, 7.207, 24.518], [2.672, 5.768, 22.995], [9.398, 5.502, 16.053], [0.891, 1.048, 19.95], [9.212, 3.303, 19.767], [9.8, 5.718, 20.913], [6.171, 5.772, 22.992], [9.695, 9.453, 18.315], [9.676, 1.955, 24.512], [1.317, 6.338, 15.259], [7.922, 8.359, 24.09], [6.525, 3.17, 20.12], [7.927, 4.364, 22.512], [0.926, 1.639, 22.693], [0.917, 9.611, 22.505], [6.518, 0.434, 20.888], [6.174, 9.651, 24.461], [0.988, 6.662, 19.104], [4.427, 9.612, 22.506], [9.677, 4.397, 24.47], [0.73, 7.896, 20.636], [2.672, 1.952, 24.518], [5.232, 0.793, 17.965], [0.628, 4.551, 17.85], [4.417, 4.361, 22.513], [4.421, 3.104, 24.094], [2.761, 5.125, 20.711], [6.172, 4.398, 24.463], [0.288, 6.518, 17.04], [5.674, 2.756, 17.369], [0.89, 4.686, 19.95], [4.296, 3.691, 18.54], [7.92, 6.888, 22.701], [9.674, 0.52, 22.985], [6.172, 1.958, 24.514], [0.922, 8.355, 24.09], [6.172, 0.522, 22.987], [2.674, 7.205, 24.521], [9.671, 9.649, 24.46], [7.923, 1.639, 22.699], [8.028, 5.446, 18.517], [2.182, 0.883, 17.692], [0.925, 3.104, 24.091], [0.922, 4.36, 22.51], [3.478, 0.01, 15.465], [3.225, 6.456, 15.118], [0.53, 1.41, 12.783], [2.749, 0.44, 20.852], [9.647, 9.912, 14.952], [8.934, 3.61, 17.251], [4.321, 1.363, 13.326], [7.567, 6.404, 14.301], [0.91, 9.518, 19.499], [9.247, 7.677, 17.5], [8.686, 10.13, 16.501], [0.602, 0.455, 15.081], [3.535, 9.137, 18.339], [8.679, -0.061, 13.65], [7.326, 6.463, 16.576], [2.63, 9.816, 16.97], [-0.18, 3.997, 13.391], [9.748, 6.18, 13.841], [0.216, 2.501, 14.256], [9.97, 9.918, 11.222], [9.996, 8.175, 14.856], [7.532, 1.954, 17.848], [4.265, 2.47, 15.884], [2.429, 3.211, 17.265], [1.028, 8.943, 16.96], [6.288, 8.368, 16.908]]}, "notes_on_the_results": {"known_limit": "Where our DFT code holds a lanthanide's 4f shell in the core, it uses pslibrary's PAW files with an added f projector. That projector was set by agreement with VASP, so a repeat in VASP isn't wholly independent. "}, "run_times": ["melt and quench of 2 cells with the learned potential PET-MAD, 64 runs (170 atoms): 2,822 to 5,839 s each on 4 vCPUs (AMD EPYC, Intel Xeon).", "r²SCAN relaxation in our DFT code, 128 runs (170 atoms): 163 to 1,241 s each on 16 vCPUs (AMD EPYC, Intel Xeon).", "HSE06 single point in our DFT code, 3 runs (170 atoms): 606 to 1,069 s each on 16 vCPUs (AMD EPYC, Intel Xeon)."]}